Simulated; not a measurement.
{"subject": "Diffusion of one F adatom on fcc Co(111)", "series": ["Adatoms on fcc Co(111), in which the adatom changes", "F adatoms on metals' close-packed faces, in which the substrate's metal changes"], "substrate": "The cell has Co₆₄ and one adatom, in 10.06 × 10.06 Å at 60°, and is 21.9 Å high. It was cut from the fcc crystal (a = 3.557 Å in RPBE), with close-packed rows along x, and its lowest 32 atoms are held. In RPBE the slab's moments of over 0.3 μB are all parallel. The clean slab was relaxed in each semilocal method, also from one random shake, which found nothing lower by over 0.02 eV. No other reconstruction was tried, whatever the real face does.", "method": {"RPBE": "Plane-wave PAW in the DFT code, with a cutoff of 510 eV (the middle of a smooth one), 3 × 3 k-points centred on Γ, Gaussian smearing of 0.15 eV extrapolated to zero, and a dipole correction. Spin is collinear, with a free moment. Each site and saddle is converged to 0.03 eV/Å on DFT's own forces, and each saddle's DFT curvature along its path is negative or nearly zero, unless a doubt says otherwise. Forces had an SCF tolerance of 1e-6 eV an atom, which is looser than the default. Each energy had the default, and the program's search for lower electronic states. In a magnetic slab that search keeps the order of the slab's moments.", "r²SCAN+rVV10": "Converged in the same way at its own lattice constant (-1.5%), with a cutoff of 570 eV. RPBE's points didn't give its barriers, so it had a search of its own, from those paths.", "search": "The learned potential PET-MAD-S v1.6.0, corrected to this case's 14 RPBE points, proposed the structures. From 6 unlike places it found 2 sites and traced 2 paths between sites. Exchange with the surface's atoms isn't covered. Every energy here is DFT's, but which sites a saddle joins, and the stability of each point in other directions, rest on that corrected potential.", "left_out": "The energies have no zero-point or thermal part, and no spin–orbit coupling. The cell is neutral, and the surface has no defects but those named."}, "known_errors": ["Against 87 measured barriers on flat faces, mostly of metals, r²SCAN+rVV10's median error is 26% (0.08 eV), more often too high than too low, which misses our mark of 20%. Between cases that share an adatom or a substrate and differ by over 0.1 eV, it has the right order in 169 of 186 pairs, with a mean error of 47% of the mean difference. The measurements have errors too, and those of different laboratories sometimes differ severalfold. On the 67 that all three have, the median errors are 25% in r²SCAN+rVV10, 26% in PBEsol and 19% in RPBE.", "Against 26 measured adsorption energies of metal atoms, nearly all on metals, r²SCAN+rVV10's median error is 26% (0.53 eV; always guessing the measured median gives 15%), and it binds too strongly in 21. That misses our mark of 10%.", "A harder search from other starts, begun on another potential, was made for 24 random cases of this sort. It changed none of 31 barriers by over 0.03 eV, and 2 more had a value in only one of the searches. Rearranged structures are only met by chance, and it met one over 0.1 eV below the usual search's lowest in 1 of those cases. In one its lowest site was 1.6 eV (20%) higher.", "In 15 random cases on flat metals, two more layers with a finer k-mesh and more vacuum changed barriers by a mean of 0.01 eV (2% of their mean size) and at most 0.03 eV, and adsorption energies by a mean of 0.04 eV (1% or less of their mean size) and at most 0.14 eV. In 1 case the larger cell gave no barrier. In one more the two cells' lowest sites were unlike structures, 2.8 eV apart.", "In 11 random cases on flat metals, a wider cell changed barriers by a mean of 0.01 eV (3% of their mean size) and at most 0.07 eV, and adsorption energies by a mean of 0.04 eV (1% of their mean size) and at most 0.11 eV. In one more the two cells' lowest sites were unlike structures, 1.1 eV apart."], "meanings": "An adsorption energy is from the clean slab and the free atom, and is negative where the atom binds. A barrier for hopping is the highest saddle on the lowest route that was found from the adatom's lowest site to a copy of it, less that site's energy. A structure counts as rearranged, and not as a site, if an atom of the slab has left its place, or if the adatom lies over 2 Å below where it would touch the slab from above (by covalent radii).", "energies_eV": {"barrier for hopping, in the easiest direction": {"RPBE": 0.134, "r²SCAN+rVV10": 0.285}, "adsorption energy": {"RPBE": -3.945, "r²SCAN+rVV10": -4.596}}, "rates_per_second": {"about": "At 25, 100, 250 and 400 °C, for crossing one copy of that saddle from the site that its barrier counts from, by transition-state theory with no tunnelling or recrossing. Every method takes RPBE's prefactors, which treat the adatom alone, on a held slab, as a quantum harmonic oscillator. The prefactors haven't been checked against measurements, and an error of 0.1 eV in a barrier changes a rate 49-fold at 25 °C and 5.6-fold at 400 °C.", "hopping, in the easiest direction": {"prefactor": "3.8e12, 3.8e12, 3.8e12, 3.8e12 (from vibrations of 4.9, 4.9 and 9.7 THz at the site, and 5.9 and 10.5 THz across the saddle)", "note": "The barrier is under 3 kT from 250 °C in RPBE. The motion is then no longer by separate hops, and the rate is only a scale.", "RPBE": "2.0e10, 5.8e10, 1.9e11, 3.7e11", "r²SCAN+rVV10": "5.7e7, 5.3e8, 6.8e9, 2.8e10"}}, "routes_in_RPBE": {"barrier for hopping, in the easiest direction": "Routes of this height span the whole plane. On the corrected potential one of them has 2 moves, of 1.4 and 1.5 Å, and advances by (-1.2, -2.2) Å."}, "sites_and_saddles_in_RPBE": {"lowest site": {"place": "an hcp hollow (above an atom of the second layer)", "nearest_neighbours_A": "3 Co at 2.10", "height_over_the_clean_slab's_outermost_atom_A": 1.52, "most_displaced_atom_of_the_slab": "Co, by 0.09 Å", "adatom's_Bader_charge_e": -0.7, "adatom's_Hirshfeld_moment_muB_along_the_top_layer's": 0.11, "change_in_the_work_function_eV": 0.15, "atoms_around_the_adatom_A": "F 0.00 0.00 0.00; Co 1.31 0.76 -1.46; Co 0.00 -1.51 -1.46; Co -1.31 0.76 -1.46; Co -2.55 -1.47 -1.54; Co 2.55 -1.47 -1.54; Co 0.00 2.95 -1.54; Co 0.00 0.00 -3.46; Co 3.78 0.73 -1.53; Co 2.52 2.91 -1.53; Co -1.26 -3.64 -1.53; Co 1.26 -3.64 -1.53; Co -3.78 0.73 -1.53; Co -2.52 2.91 -1.53"}, "saddle of the hop": {"energy_over_the_lowest_site_eV": 0.134, "place": "a bridge", "nearest_neighbours_A": "2 Co at 2.02", "height_over_the_clean_slab's_outermost_atom_A": 1.64, "most_displaced_atom_of_the_slab": "Co, by 0.10 Å", "adatom's_Bader_charge_e": -0.69, "adatom's_Hirshfeld_moment_muB_along_the_top_layer's": 0.1, "change_in_the_work_function_eV": 0.21, "adatom's_rough_share_of_the_motion_along_the_path": 0.97, "atoms_around_the_adatom_A": "F 0.00 0.00 0.00; Co -0.72 -1.08 -1.54; Co 0.58 1.16 -1.54; Co 1.85 -1.07 -1.64; Co -2.01 1.16 -1.64; Co -0.70 0.41 -3.57; Co 0.55 -3.24 -1.65; Co 3.09 1.14 -1.65; Co -3.24 -1.05 -1.65; Co -0.71 3.33 -1.65; Co 0.54 -1.76 -3.59; Co 1.80 0.41 -3.59; Co -1.96 -3.22 -1.65; Co 1.81 3.31 -1.65"}, "other site 1": {"energy_over_the_lowest_site_eV": 0.055, "place": "an fcc hollow (above no atom of the second layer)", "nearest_neighbours_A": "3 Co at 2.10", "height_over_the_clean_slab's_outermost_atom_A": 1.56, "most_displaced_atom_of_the_slab": "Co, by 0.09 Å", "adatom's_Bader_charge_e": -0.69, "adatom's_Hirshfeld_moment_muB_along_the_top_layer's": 0.1, "change_in_the_work_function_eV": 0.15, "atoms_around_the_adatom_A": "F 0.00 0.00 0.00; Co 0.00 1.49 -1.48; Co -1.29 -0.75 -1.48; Co 1.29 -0.75 -1.48; Co -2.55 1.47 -1.58; Co 2.56 1.47 -1.58; Co 0.00 -2.95 -1.58; Co -1.25 0.72 -3.50; Co 1.25 0.72 -3.50; Co 0.00 -1.45 -3.50; Co -1.26 3.63 -1.57; Co -3.77 -0.73 -1.57; Co 1.26 3.63 -1.57; Co -2.51 -2.91 -1.57; Co 3.78 -0.72 -1.57; Co 2.52 -2.91 -1.57"}}, "in_the_other_searches": {"r²SCAN+rVV10": {"lowest site": {"place": "an hcp hollow (above an atom of the second layer)", "nearest_neighbours_A": "3 Co at 2.03", "size_of_the_adatom's_moment_muB": 0.1}, "saddle of the easiest hop": {"place": "a bridge", "nearest_neighbours_A": "2 Co at 1.96", "size_of_the_adatom's_moment_muB": 0.11}}}, "clean_surface": {"work_function_eV": {"RPBE": 4.82, "r²SCAN+rVV10": 5.2}, "top_layer's_d_band_centre_from_the_Fermi_level_eV": {"RPBE": {"Co": -1.34}}, "largest_Hirshfeld_moment_of_an_atom_muB": {"RPBE": 1.76, "r²SCAN+rVV10": 1.86}}, "free_atom": {"moment_muB": {"RPBE": 1.0, "r²SCAN+rVV10": 1.0}}, "run_times": ["r²SCAN+rVV10 relaxation of a bulk metal in the DFT code (1 atoms): 13 s on 8 vCPUs (AMD EPYC).", "r²SCAN+rVV10 relaxation of a clean slab (64 atoms): 470 s on 16 vCPUs (AMD EPYC).", "RPBE relaxation of a bulk metal in the DFT code (1 atoms): 6 s on 8 vCPUs (AMD EPYC).", "RPBE relaxation of a clean slab, 2 runs (64 atoms): 52 to 285 s each on 16 vCPUs (Intel Xeon).", "search for sites and paths on the learned potential PET-MAD-S v1.6.0 (65 atoms): 79 s on 8 vCPUs (Intel Xeon).", "RPBE single points that steer the search in the DFT code, 4 runs (65 atoms): 11 to 17 s each on one H100.", "search for sites and paths on the learned potential PET-MAD-S v1.6.0, corrected to the DFT points so far, 7 runs (65 atoms): 77 to 232 s each on 8 vCPUs (AMD EPYC, Intel Xeon).", "RPBE points that settle a minimum, and its search for lower states, in the DFT code, 2 runs (65 atoms): 32 to 50 s each on one H100.", "RPBE points that settle a saddle, and its search for lower states, in the DFT code (65 atoms): 48 s on one H100.", "RPBE single point of a clean slab, with the search for lower states, in the DFT code (64 atoms): 17 s on one H100.", "RPBE states of a free atom in the DFT code (1 atoms): 22 s on 8 vCPUs (AMD EPYC 9755).", "RPBE single points for the adatom's vibrations in the DFT code, 2 runs (65 atoms): 24 to 39 s each on one H100.", "r²SCAN+rVV10 single point of a clean slab, with the search for lower states, in the DFT code (64 atoms): 577 s on 16 vCPUs (AMD EPYC).", "r²SCAN+rVV10 states of a free atom in the DFT code (1 atoms): 36 s on 8 vCPUs (AMD EPYC).", "r²SCAN+rVV10 points that settle a minimum, and its search for lower states, in the DFT code, 2 runs (65 atoms): 50 to 57 s each on one H100.", "r²SCAN+rVV10 points that settle a saddle, and its search for lower states, in the DFT code, 2 runs (65 atoms): 61 to 80 s each on one H100."]}